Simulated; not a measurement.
{"formula": "NbMn4Ir", "space_group": "F-43m", "property": "optical response and colour of a metal", "method": {"name": "r²SCAN", "program": "dft", "known_error": "In our tests on 21 metals, its reflectance near 633 nm missed the measured one by 4 percentage points in the median, but by 19 to 28 in copper, TiN and AuAl₂, and in an earlier test by 38 in VN."}, "notes": ["The spectrum is that of independent particles, without local fields or spin–orbit coupling. The free electrons' damping isn't calculated, but taken as 0.1 eV. The transitions between bands are smeared by 0.1 eV, and their lifetimes, which would smooth peaks and dips, are left out.", "A reflectance is a flat surface's at normal incidence, and the colour is that of its mirror reflection in daylight. They and ε are means over polarisations. The film is free-standing and has that mean ε, and the sunlight is AM1.5G. The sphere is far smaller than the wavelength, and a value for a range is a mean over photon energy.", "These are the figures of the magnetic order that is given, and can change much with that order. The plasma energy and colour can be far off if the moments are false. Its magnetic order, with its orbitals, has less symmetry than the structure, and so adds to any difference between polarisations. Domains, or warmth, would average that part out.", "The lowest plasmon is taken as the first energy at which ε₁ rises through zero with an ε₂ under 2, or under 5 if that zero is sharp. The strongest peak of energy loss can lie far higher. Over 8 eV ε₁ often grazes zero, so the plasmon can be many eV wide, and another zero could have counted. Its energy hasn't been tested against measurement.", "The remaining notes are on the crystal's structure and ground state.", "r²SCAN can give a metal moments that are too large, or that the real one lacks, and can choose the wrong order."], "caution": "The crystal's structure or ground state is in some doubt; see the notes after the results.", "values": {"unscreened_plasma_energy_of_free_electrons_eV": 2.07, "polarisation_of_plasmon_and_onset": "in the direction in which the crystal conducts best", "lowest_plasmon_eV": 10.94, "interband_onset_eV": null, "reflectance_percent": {"450 nm": 56, "550 nm": 59, "633 nm": 62, "650 nm": 62}, "permittivity_at_633_nm": {"ε1": 0.58, "ε2": 35}, "interband_ε2": {"0.5 eV": 61, "0.75 eV": 46, "1 eV": 48, "1.25 eV": 45, "1.5 eV": 44, "2 eV": 33, "3 eV": 21, "5 eV": 11}, "colour_CIELAB": {"L*": 81, "a*": 2, "b*": 3, "C*": 3}, "sunlight_absorbed_by_an_opaque_piece_percent": 39, "daylight_through_a_10_nm_film_percent": 15, "width_of_hyperbolic_range_eV": null, "absorption_of_a_small_sphere_in_water_um2_per_um3": {"400 to 700 nm": 10, "700 to 1350 nm": 2.8}, "mean_interband_ε2_from_800_to_2500_nm": 47}, "structure": {"cell": {"a": 6.915}, "sites": [["Nb", "4a", 0, 0, 0], ["Mn", "16e", 0.6234, 0.6234, 0.6234], ["Ir", "4c", 0.25, 0.25, 0.25]], "relaxed_in": "r²SCAN", "starting_structure": "a calculated one from the Alexandria database"}, "ground_state": {"method": "r²SCAN", "program": "dft", "energy_above_hull_meV_per_atom": 181, "magnetic_order": "antiferromagnetic"}, "notes_on_the_results": {"notes": ["The free electrons' plasma energy is 2.07 eV (2.2 at 26° from a, 2.2 at 26° from b and 1.8 along c). The plasmon is given for light polarised in the direction in which the crystal conducts best. That polarisation's ε₁ first rises through zero at 0.24 eV, but with an ε₂ of 107 that is too damped to count as a plasmon. The lowest zero that is sharp, or has little loss, is the plasmon at 10.94 eV.", "For light polarised in the direction in which the crystal conducts best, the ε₂ of the transitions between bands is already over 1 at 0.3 eV, the lowest energy that is looked at, so no onset is given. A clear window, in which it stays under 1 just above the plasmon, is looked for only where the plasmon lies under 5 eV.", "At 633 nm, by axis, ε is −1.5 + 35i at 33° from a, −1.5 + 35i at 33° from b and 4.7 + 33i along c. Depending on the polarisation, the reflectance runs from 59 to 63%, a contrast of 4 points.", "The absorption of a small sphere of it in water has no strong, clear peak between 0.5 and 5 eV, but rises to 46 μm² per μm³ by 5 eV. The sphere's plasmon needs ε₁ near −3.5 and a small ε₂.", "From 1.88 eV to 3.20 eV, ε₁ is negative for one polarisation and positive for another. But to count as hyperbolic it has to be larger in size than ε₂ in both, and no such range is 0.05 eV wide. Within that stretch it comes nearest at 2.22 eV, where ε is −3.1 + 27i at 33° from a and 3.2 + 27i along c.", "The order of its spins splits polarisations that the structure makes alike, so its contrast between polarisations and any hyperbolic range may owe something to that order, and aren't given as values.", "The remaining notes are on the crystal's structure and ground state.", "In its magnetic order, a distortion strains the crystal by up to 1.4% and shifts atoms by up to 0.05 Å, which is averaged out in the structure that is given."]}, "run_times": {"this_property": ["r²SCAN single point with independent-particle optics (12 atoms, 512 k-points, 203 bands, k·p interpolation between the k-points, spin-polarised): 2.5 min on 16 vCPUs (AMD EPYC)."]}}